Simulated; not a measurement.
{"formula": "PdO2", "space_group": "P-3m1", "property": "spin–orbit splittings at the band edges", "method": {"name": "r²SCAN with spin–orbit coupling", "program": "dft", "known_error": "In our tests on 11 semiconductors with no atom heavier than tellurium, r²SCAN's split-off energies were typically 5% under the measured ones (in Carrier and Wei, arXiv:cond-mat/0403409), while its gaps are usually too narrow, and its spin splittings have had only one test against measurement (Sakano et al., arXiv:1205.3005)."}, "notes": ["The bands, and so the gap, were made self-consistent with spin–orbit coupling, with no atom moved.", "The crystal has an inversion, which with time reversal keeps every level twofold, so no band's spins are split.", "Coordinates of k are in the reciprocal axes of the conventional cell.", "The remaining notes are on the crystal's structure and ground state.", "In our tests on compounds of Rh, Ir, Pd, Pt or Au with oxygen or a halogen, the gap in r²SCAN+rVV10 was typically 30 to 50% narrower than HSE06's, which may itself be too wide."], "caution": "The crystal's structure or ground state is in some doubt; see the notes after the results.", "values": {"r²SCAN_gap_without_the_coupling_eV": 1.17, "r²SCAN_gap_with_the_coupling_eV": 1.17, "valence_top_at": "near k = (0, 0.12, 0.46)", "conduction_bottom_at": "near k = (0, 0.33, 0.31)", "valence_spin_splitting_meV": 0, "valence_spin_splitting_coefficient_α_eV_Å": 0, "conduction_spin_splitting_meV": 0, "conduction_spin_splitting_coefficient_α_eV_Å": 0}, "structure": {"cell": {"a": 3.05, "c": 4.14}, "sites": [["Pd", "1a", 0, 0, 0], ["O", "2d", "1/3", "2/3", 0.2338]], "relaxed_in": "r²SCAN+rVV10", "starting_structure": "a calculated one from the Alexandria database"}, "ground_state": {"method": "r²SCAN+rVV10", "program": "dft", "energy_above_hull_meV_per_atom": 32, "magnetic_order": "none"}, "notes_on_the_results": {"notes": ["Without the coupling, neither edge is a threefold level that lies clear of the other bands, so no split-off energy is given.", "The remaining notes are on the crystal's structure and ground state.", "The crystal lies 32 meV per atom above another structure of this formula, one built by analogy with a form of PtO₂, in space group Pnnm."]}, "run_times": {"this_property": ["r²SCAN single point, 2 runs (3 atoms): 4 s (288 k-points) and 5 s (1,152 k-points) on 4 vCPUs (AMD EPYC).", "r²SCAN single point with band energies, 3 runs (3 atoms, 288 k-points): from 4 s (bands at 31 k-points) to 6 s (bands at 197 k-points) on 4 vCPUs (AMD EPYC), summing to 15 s.", "r²SCAN+SOC single point with band energies (3 atoms, 288 k-points, with a search for the band edges over many further k-points): 7 s on 4 vCPUs (AMD EPYC).", "Together these used 2.1 vCPU-minutes."]}}